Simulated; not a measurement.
{"formula": "Ni2GeSi", "space_group": "Pmn2_1", "property": "pair of antisites", "of": {"defect": "Ge and Si on each other's sites", "charge": 0}, "method": {"name": "r²SCAN supercell, relaxed in a fixed cell", "program": "dft", "known_error": "It wasn't checked against measurement; in our tests larger cells changed it by up to 0.52 eV, and may change it by more where the two atoms aren't neighbours or leave their sites."}, "notes": ["Two nearby atoms of unlike elements, from among Ge, Ni and Si, were exchanged in a supercell of 64 atoms that repeats every 10.3 Å, and all atoms were relaxed in the fixed cell.", "An element's sites are numbered in the order in which the structure lists them."], "values": {"energy_to_exchange_two_nearby_atoms_eV": 0.06}, "structure": {"cell": {"a": 3.365, "b": 5.26, "c": 5.691}, "sites": [["Ni", "2a", 0, 0.2319, 0], ["Ni", "2a", 0, 0.7556, 0.1206], ["Ge", "2a", 0, 0.5643, 0.7282], ["Si", "2a", 0, 0.0655, 0.3945]], "relaxed_in": "r²SCAN", "starting_structure": "a calculated one from the Open Quantum Materials Database"}, "ground_state": {"method": "r²SCAN", "program": "dft", "energy_above_hull_meV_per_atom": 36, "magnetic_order": "none"}, "notes_on_the_results": {"notes": ["The cheapest pair is Ge–Si (2.74 Å), whose exchange takes 0.06 eV.", "The mean distance to the atoms that were nearest to each site goes from 2.41 to 2.36 Å with Si on Ge's site (6 Ni) and from 2.34 to 2.39 Å with Ge on Si's site (6 Ni).", "A learned potential (PET-OMat) gave DFT its first guess, and found no other low minimum by pushing the atoms around this pair, leaving aside any in which it goes back. Further pairs were relaxed only with that potential, which puts Ge–Ni1 (2.33 Å), Ni2–Si (2.26 Å), Ni1–Si (2.37 Å) and 4 more higher, though it can misrank them."]}, "run_times": {"this_property": ["The learned potential PET-OMat, relaxations of a supercell with an antisite pair (64 atoms, 8 defect positions): 37 s on 16 vCPUs (AMD EPYC).", "r²SCAN relaxation in a fixed cell, 2 runs (64 atoms, 3×3×3 k-mesh): 69 s (3 steps) and 81 s (4 steps) on 16 vCPUs (AMD EPYC).", "r²SCAN single point, 4 runs: from 12 s (8 atoms, 1,536 k-points) to 4.7 min (64 atoms, 192 k-points) on 16 vCPUs (AMD EPYC), summing to 9.3 min.", "r²SCAN single point (8 atoms, 216 k-points): 12 s on 4 vCPUs (AMD EPYC).", "Together these used 3.3 vCPU-hours.", "Its runs, timed or not, include those on the perfect crystal."]}}